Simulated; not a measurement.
{"formula": "La2AgSb4", "space_group": "P-4m2", "property": "orbital make-up of the electronic states", "method": {"name": "r²SCAN+rVV10, with Löwdin's projections of the states", "program": "our DFT code", "known_error": "In our tests on 61 crystals, our DFT code and VASP agreed within 0.05 eV on a centre and 1 point on a share nine times in ten, but another choice of orbitals often changes a share by 10 to 60% of itself, and typically moves a centre by 0.1 eV, or by 0.3 for an early metal's d and 0.7 for a metal's p."}, "notes": ["Our DFT code projects the states on free atoms' orbitals, made orthogonal by Löwdin's method, and our own script averages over energy, so counts and shares are approximate.", "A shell's centre is the mean energy of the middle 80% of its filled states, over all its element's atoms, and its marks are the means around their 10% and 90% points. Its count includes its share of the bonds, so a formally empty shell has one too.", "Energies are from the Fermi level, and states are counted down to −12 eV, or −17 for La 5d, Sb 5s and Sb 5p. A shell may have gaps between its marks, so its centre is a mean and needn't be a level. Weight in a distant band can pull a mark far out, and the centre too.", "Densities of states are of both spins, and are converged to about 5%, except beside narrow peaks and in dips. Those at the Fermi level are averaged over about 0.1 eV, so beside a steep edge they take in its tail.", "The rest of the states lies in shells that aren't named, such as most elements' outer s, or in no orbital, as between the atoms. Most metals' empty p shells aren't projected on, so their neighbours' counts and shares take in part of that weight.", "The d shell of La is wide enough to take in part of the neighbours' states, so its weight in the filled states and at the Fermi level can be too high.", "The f shell of La is empty in the free atom, so its count is mixed in from other states, and its weight in the filled states and at the Fermi level depends much on the projection.", "These states are calculated without spin–orbit coupling, which would split Sb 5p."], "values": {"filled_shells": {"La 5d": {"electrons_per_atom": 2.2, "centre_eV": -2.28, "lower_mark_eV": null, "upper_mark_eV": -0.5}, "La 4f": {"electrons_per_atom": 0.2, "centre_eV": -1.23, "lower_mark_eV": -5.0, "upper_mark_eV": -0.2}, "Ag 4d": {"electrons_per_atom": 9.7, "centre_eV": -5.13, "lower_mark_eV": -5.6, "upper_mark_eV": -4.1}, "Sb 5s": {"electrons_per_atom": 1.6, "centre_eV": -8.92, "lower_mark_eV": -10.3, "upper_mark_eV": -5.3}, "Sb 5p": {"electrons_per_atom": 3.5, "centre_eV": -2.13, "lower_mark_eV": -5.4, "upper_mark_eV": -0.6}}, "states_at_the_fermi_level_per_eV_per_atom": 0.45, "mean_states_per_eV_per_atom_in_ranges_from_the_fermi_level": {"−1.5 to 0 eV": 0.8, "−0.3 to 0 eV": 0.46, "0 to 0.3 eV": 0.35, "0 to 1.5 eV": 0.27}, "shares_at_the_fermi_level_percent": {"Sb 5p": 65, "La 5d": 18, "La 4f": 7, "Sb 5s": 4, "Ag 4d": 3, "the rest": 4}, "states_at_the_fermi_level_per_eV_per_atom_of_its_element": {"La 5d": 0.28, "La 4f": 0.11, "Ag 4d": 0.1, "Sb 5s": 0.029, "Sb 5p": 0.51}}, "structure": {"cell": {"a": 4.483, "c": 10.064}, "sites": [["La", "2g", 0, 0.5, 0.2437], ["Ag", "1a", 0, 0, 0], ["Sb", "1c", 0.5, 0.5, 0.5], ["Sb", "1d", 0, 0, 0.5], ["Sb", "2g", 0, 0.5, 0.8484]], "relaxed_in": "r²SCAN+rVV10", "starting_structure": "a calculated one from the Alexandria database"}, "ground_state": {"method": "r²SCAN+rVV10", "program": "our DFT code", "energy_above_hull_meV_per_atom": 71, "magnetic_order": "none"}, "notes_on_the_results": {"notes": ["Part of La 5d lies far down, among the s bands, which pull its lower mark down to −8.0 eV, so that isn't given as a value.", "Within 1.5 eV of the Fermi level the density of states, per eV and atom and averaged over about 0.1 eV, is highest (1.20) at −1.00 eV. It stays above half of that from −2.12 to −0.38 eV, which reaches beyond those 1.5 eV. Within 1.5 eV of the Fermi level it is lowest (0.17) at +0.90 eV."]}, "run_times": {"this_property": ["Our DFT code, r²SCAN+rVV10 single point with density of states (7 atoms, 256 k-points, 1,575-point k-mesh for the density of states): 31 s on 16 vCPUs (AMD EPYC)."]}}